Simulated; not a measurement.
{"formula": "BaSr3Zn8", "space_group": "P3m1", "property": "optical response and colour of a metal", "method": {"name": "r²SCAN", "program": "dft", "known_error": "In our tests on 21 metals, its reflectance near 633 nm missed the measured one by 4 percentage points in the median, but by 19 to 28 in copper, TiN and AuAl₂, and in an earlier test by 38 in VN."}, "notes": ["The spectrum is that of independent particles, without local fields or spin–orbit coupling. The free electrons' damping isn't calculated, but taken as 0.1 eV. The transitions between bands are smeared by 0.1 eV, and their lifetimes, which would smooth peaks and dips, are left out.", "A reflectance is a flat surface's at normal incidence, and the colour is that of its mirror reflection in daylight. They and ε are means over polarisations. The film is free-standing and has that mean ε, and the sunlight is AM1.5G. The sphere is far smaller than the wavelength, and a value for a range is a mean over photon energy.", "The lowest plasmon is taken as the first energy at which ε₁ rises through zero with an ε₂ under 2, or under 5 if that zero is sharp. The strongest peak of energy loss can lie far higher. Over 8 eV ε₁ often grazes zero, so the plasmon can be many eV wide, and another zero could have counted. Its energy hasn't been tested against measurement."], "values": {"unscreened_plasma_energy_of_free_electrons_eV": 3.59, "least_unscreened_plasma_energy_over_polarisations_eV": 3.08, "polarisation_of_plasmon_and_onset": "across c", "lowest_plasmon_eV": 10.59, "interband_onset_eV": null, "reflectance_percent": {"450 nm": 58, "550 nm": 62, "633 nm": 64, "650 nm": 63}, "permittivity_at_633_nm": {"ε1": -4.2, "ε2": 21}, "interband_ε2": {"0.5 eV": 63, "0.75 eV": 46, "1 eV": 42, "1.25 eV": 36, "1.5 eV": 24, "2 eV": 21, "3 eV": 10, "5 eV": 4.4}, "plasmonic_quality_−ε1/ε2_at_633_nm": 0.2, "colour_CIELAB": {"L*": 83, "a*": 0, "b*": 4, "C*": 4}, "sunlight_absorbed_by_an_opaque_piece_percent": 35, "daylight_through_a_10_nm_film_percent": 24, "width_of_hyperbolic_range_eV": 0.0, "absorption_of_a_small_sphere_in_water_um2_per_um3": {"400 to 700 nm": 19, "700 to 1350 nm": 4.9}, "mean_interband_ε2_from_800_to_2500_nm": 40}, "structure": {"cell": {"a": 5.963, "c": 8.94}, "sites": [["Ba", "1a", 0, 0, 0], ["Sr", "1a", 0, 0, 0.4024], ["Sr", "1b", "1/3", "2/3", 0.5015], ["Sr", "1b", "1/3", "2/3", 0.9019], ["Zn", "1c", "2/3", "1/3", 0.4476], ["Zn", "1c", "2/3", "1/3", 0.9507], ["Zn", "3d", 0.5166, 0.4834, 0.2029], ["Zn", "3d", 0.8152, 0.1848, 0.697]], "relaxed_in": "r²SCAN", "starting_structure": "a calculated one from the Alexandria database"}, "ground_state": {"method": "r²SCAN", "program": "dft", "energy_above_hull_meV_per_atom": 56, "magnetic_order": "none"}, "notes_on_the_results": {"notes": ["The free electrons' plasma energy is 3.59 eV (3.8 across c and 3.1 along c). The plasmon is given for light polarised across c, where the crystal conducts best. With the transitions between bands, the lowest plasmon lies at 10.59 eV, where that polarisation's ε₁ rises through zero and ε₂, with the free electrons' part, is 0.55.", "For light polarised across c, the ε₂ of the transitions between bands is already over 1 at 0.3 eV, the lowest energy that is looked at, so no onset is given. A clear window, in which it stays under 1 just above the plasmon, is looked for only where the plasmon lies under 5 eV.", "At 633 nm, by axis, ε is −11 + 14i across c and 8.5 + 34i along c. Depending on the polarisation, it reflects 66% across c and 59% along c, a contrast of 8 points by the unrounded values.", "The absorption of a small sphere of it in water has no strong, clear peak between 0.5 and 5 eV, but rises to 123 μm² per μm³ by 5 eV. The sphere's plasmon needs ε₁ near −3.5 and a small ε₂.", "From 1.63 eV to 2.03 eV, ε₁ is negative for one polarisation and positive for another. But to count as hyperbolic it has to be larger in size than ε₂ in both, and no such range is 0.05 eV wide. Within that stretch it comes nearest at 1.84 eV, where ε is −12 + 17i across c and 11 + 21i along c."]}, "run_times": {"this_property": ["r²SCAN single point with independent-particle optics (12 atoms, 288 k-points, 169 bands, k·p interpolation between the k-points): 4.5 min on 4 vCPUs (Intel Xeon)."]}}